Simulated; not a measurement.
{"formula": "CeAsO4", "space_group": "P2_1/c", "property": "band gap", "method": {"name": "HSE06, without phonons or spin–orbit coupling", "program": "dft", "known_error": "We have no test on such magnets, and in our tests on 44 magnetic insulators of 3d metals HSE06 missed the measured gap by 0.7 eV on average."}, "notes": ["The least direct gap is taken within one spin.", "Coordinates of k are in the reciprocal axes of the conventional cell.", "The remaining notes are on the crystal's structure and ground state.", "A real form can lie above another if it is made at high pressure or temperature. DFT can also misrank two forms, as r²SCAN puts rutile above anatase, and hcp Co above bcc.", "r²SCAN+U can choose the wrong magnetic order, or give one to a crystal that really has none."], "caution": "The crystal's structure or ground state is in some doubt; see the notes after the results.", "structure": {"cell": {"a": 6.739, "b": 7.185, "c": 8.397, "beta": 126.37}, "sites": [["Ce", "4e", 0.1829, 0.153, 0.2817], ["As", "4e", 0.3115, 0.6632, 0.1971], ["O", "4e", 0.1093, 0.6575, 0.6104], ["O", "4e", 0.1785, 0.0027, 0.7471], ["O", "4e", 0.3443, 0.6085, 0.0178], ["O", "4e", 0.3941, 0.2141, 0.1174]], "relaxed_in": "r²SCAN+U (U = 1 eV on Ce)", "starting_structure": "a measured one from the Crystallography Open Database"}, "values": {"band_gap_eV": 4.19, "gap_type": "indirect, but nearly direct", "valence_top_at": "zone-boundary point k = (0.5, 0.5, −0.5)", "conduction_bottom_at": "Γ", "least_direct_gap_eV": 4.21, "least_direct_gap_at": "Γ", "sizes_of_the_largest_moments_within_atomic_spheres_μB": {"Ce": 0.95}}, "ground_state": {"method": "r²SCAN+U", "program": "dft", "energy_above_hull_meV_per_atom": 6, "band_gap_eV": 1.91, "magnetic_order": "ferromagnetic", "kind_of_order_is_decided_in_this_method": false}, "notes_on_the_results": {"notes": ["Both edges belong to the majority spin.", "The remaining notes are on the crystal's structure and ground state.", "The crystal lies 6 meV per atom above another structure of this formula, one from the Materials Project in space group P2_1/c, which starts out like this one and relaxes to a lower minimum.", "The magnetic order is undecided, since the lowest states are too close to rank with confidence.", "The gap depends on the order: in r²SCAN+U and on the same k-points, another state, with opposed spins and no net moment, has a gap that is 0.05 eV wider.", "The lower structure of this formula is probably the crystal itself, calculated on other k-points, so the energy above the hull may be only their error."]}, "run_times": {"this_property": ["HSE06 single point with band energies (24 atoms, 3×3×3 k-mesh, bands at 10 k-points, spin-polarised): 34 min on 16 vCPUs (AMD EPYC)."]}}